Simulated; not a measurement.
{"formula": "ZnInGaSe2S2", "space_group": "P1", "property": "orbital make-up of the electronic states", "method": {"name": "r²SCAN, with Löwdin's projections of the states", "program": "our DFT code", "known_error": "In our tests on 61 crystals, our DFT code and VASP agreed within 0.05 eV on a centre and 1 point on a share nine times in ten, but another choice of orbitals often changes a share by 10 to 60% of itself, and typically moves a centre by 0.1 eV, or by 0.3 for an early metal's d and 0.7 for a metal's p."}, "notes": ["Our DFT code projects the states on free atoms' orbitals, made orthogonal by Löwdin's method, and our own script averages over energy, so counts and shares are approximate.", "A shell's centre is the mean energy of the middle 80% of its filled states, over all its element's atoms, and its marks are the means around their 10% and 90% points. Its count includes its share of the bonds, so a formally empty shell has one too.", "In our tests against measurement (in arXiv:1505.05245 and arXiv:2007.11150), r²SCAN put the d states of Zn and Cd 1.6 to 3.2 eV too high.", "Energies are from the valence-band top, and states are counted down to −17 eV. A shell may have gaps between its marks, so its centre is a mean and needn't be a level. Weight in a distant band can pull a mark far out, and the centre too.", "The shares of the highest filled and the lowest empty state are means over any states that are degenerate with them. Those within 0.3 eV can differ, since a flatter band nearby can outweigh that state.", "The rest of the states lies in shells that aren't named, such as most elements' outer s, or in no orbital, as between the atoms. Most metals' empty p shells aren't projected on, so their neighbours' counts and shares take in part of that weight.", "These states are calculated without spin–orbit coupling, which would split In 5p and Se 4p.", "The remaining notes are on the crystal's structure and ground state.", "The gap in r²SCAN is typically 20 to 30% too narrow, by our tests."], "structure": {"cell": {"a": 5.618, "b": 5.656, "c": 6.658, "alpha": 114.23, "beta": 114.97, "gamma": 89.98}, "sites": [["Zn", "1a", 0, 0, 0], ["In", "1a", 0.5018, 0.4853, 0.0034], ["Ga", "1a", 0.7405, 0.2395, 0.5017], ["Se", "1a", 0.105, 0.6187, 0.7214], ["Se", "1a", 0.908, 0.8835, 0.2814], ["S", "1a", 0.3744, 0.3546, 0.2646], ["S", "1a", 0.631, 0.1053, 0.7386]], "relaxed_in": "r²SCAN", "starting_structure": "a calculated one from the Open Quantum Materials Database"}, "values": {"filled_shells": {"Zn 3d": {"electrons_per_atom": 10.0, "centre_eV": -6.13, "lower_mark_eV": -6.4, "upper_mark_eV": -5.5}, "In 5s": {"electrons_per_atom": 1.0, "centre_eV": -5.91, "lower_mark_eV": -12.6, "upper_mark_eV": -3.3}, "In 5p": {"electrons_per_atom": 1.5, "centre_eV": null, "lower_mark_eV": null, "upper_mark_eV": -1.3}, "Ga 4s": {"electrons_per_atom": 1.0, "centre_eV": -7.21, "lower_mark_eV": -13.0, "upper_mark_eV": -4.2}, "Ga 4p": {"electrons_per_atom": 1.7, "centre_eV": null, "lower_mark_eV": null, "upper_mark_eV": -1.6}, "Se 4p": {"electrons_per_atom": 4.6, "centre_eV": -1.99, "lower_mark_eV": -5.0, "upper_mark_eV": -0.4}, "S 3p": {"electrons_per_atom": 4.8, "centre_eV": -2.37, "lower_mark_eV": -5.4, "upper_mark_eV": -0.6}}, "shares_within_0.3_eV_of_the_valence_band_top_percent": {"Se 4p": 62, "S 3p": 30, "In 5p": 2, "Zn 3d": 2, "Ga 4p": 1, "the rest": 4}, "shares_within_0.3_eV_of_the_conduction_band_bottom_percent": {"In 5s": 29, "Se 4p": 16, "S 3p": 12, "Ga 4s": 7, "In 5p": 1, "the rest": 35}, "shares_of_the_highest_filled_state_percent": {"Se 4p": 63, "S 3p": 29, "Zn 3d": 2, "In 5p": 1, "Ga 4p": 1, "the rest": 3}, "shares_of_the_lowest_empty_state_percent": {"In 5s": 30, "Se 4p": 14, "S 3p": 10, "Ga 4s": 7, "the rest": 39}}, "ground_state": {"method": "r²SCAN", "program": "our DFT code", "energy_above_hull_meV_per_atom": 18, "magnetic_order": "none"}, "notes_on_the_results": {"notes": ["Part of In 5p lies far down, among the s bands, which pull its lower mark down to −12.6 eV, and can pull its centre too, which comes out at −5.23 eV, so neither is given as a value.", "Part of Ga 4p lies far down, among the s bands, which pull its lower mark down to −12.4 eV, and can pull its centre too, which comes out at −5.70 eV, so neither is given as a value."]}, "run_times": {"this_property": ["Our DFT code, r²SCAN single point with density of states (7 atoms, 5×5×5 k-mesh, 11×11×11 k-mesh for the density of states): 44 s on 16 vCPUs (AMD EPYC)."]}}